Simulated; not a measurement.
{"formula": "Rb2CrTiS4", "space_group": "Fddd", "property": "magnetic ground state among collinear orders", "method": {"name": "r²SCAN+rVV10", "program": "dft", "known_error": "On insulators without a U in our tests, it told rightly whether a magnet has a net moment or is an antiferromagnet in 124 of 135, missed measured ordered moments by 0.4 μB on average, and gave an order to 9 of 22 that really have none. Its competing phases and elements may have used any of our builds. Put on one zero, their energies agreed within 0.13 meV per atom in nine of ten, but about one magnetic run in fifty ended in another state."}, "notes": ["The moments are spins alone, and a site's is that within a sphere whose radius is about 0.4 of its atom's shortest bond.", "Without a U, the gap in r²SCAN+rVV10 of a compound with moments on an open d shell can be several times too narrow.", "r²SCAN puts the magnetic metals Cr, Fe and Co too low in energy beside many of their compounds, so this crystal's energy above the hull may be too high."], "caution": "Some of these results are doubtful; see the notes after them.", "values": {"magnetic_order": "ferromagnetic", "kind_of_order_is_decided_in_this_method": false, "net_moment_μB_per_formula_unit": 4.0, "magnetisation_T": 0.21, "site_moments_μB": {"Cr": 2.98, "Ti": 0.35}, "list_of_orders": [{"order": "parallel spins", "energy_meV_per_magnetic_atom": 0}, {"order": "spins opposed in none of the Cr–Cr pairs at 5.83 Å, half at 6.77 Å and all at 7.39 Å", "energy_meV_per_magnetic_atom": 0.3}, {"order": "spins opposed in none of the Cr–Cr pairs at 5.83 Å, half at 6.77 Å and none at 7.39 Å", "energy_meV_per_magnetic_atom": 0.9}, {"order": "spins opposed in none of the Cr–Cr pairs at 5.83 Å, all at 6.77 Å and none at 7.39 Å", "energy_meV_per_magnetic_atom": 1.9}, {"order": "spins opposed in all of the Cr–Cr pairs at 5.83 Å, 3/4 at 6.77 Å and half at 7.39 Å", "energy_meV_per_magnetic_atom": 9.8}]}, "structure": {"origin_choice": 2, "cell": {"a": 5.831, "b": 13.571, "c": 22.707}, "sites": [["Rb", "16g", 0.125, 0.125, 0.3016], ["Cr", "8a", 0.125, 0.125, 0.125], ["Ti", "8b", 0.125, 0.125, 0.625], ["S", "32h", 0.1194, 0.2747, 0.8243]], "relaxed_in": "r²SCAN+rVV10", "starting_structure": "a calculated one from the Alexandria database"}, "ground_state": {"method": "r²SCAN+rVV10", "program": "dft", "energy_above_hull_meV_per_atom": 79}, "notes_on_the_results": {"notes": ["By their coarse meshes of k-points, the list's energies can be several meV off.", "The magnetic order is undecided, since the lowest states are too close to rank with confidence. One of them has opposed spins and no net moment, and the values are for another.", "This is the lowest state found from eight collinear starts. The list's distances and energies, per Cr, are from rougher runs with fewer k-points, on the structure relaxed from parallel spins. With the full k-points, and relaxed only where that promised a gain, the best other state lies 0.3 meV per Cr higher. The gap depends on the order: in r²SCAN+rVV10 and on the same k-points, another state, with opposed spins and no net moment, has a gap that is 0.13 eV wider. In the rougher runs, an opposed order at +1.9 meV per Cr has a gap in r²SCAN+rVV10 that is 0.18 eV wider than parallel spins'. The list leaves out further states, from +10.5 up."]}}